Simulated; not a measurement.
{"formula": "SrS", "space_group": "Fm-3m", "property": "point defect", "of": {"defect": "interstitial Sr"}, "method": {"name": "HSE06 supercell at one k-point, with the atoms held where r²SCAN+rVV10 left them after a search in PBEsol, and corrected for its size", "program": "VASP 6.6.1, with our DFT code for the band gap and the permittivities, and pydefect 0.10.1 for the correction", "known_error": "This sort of defect wasn't checked systematically, but donors' levels deeper than 0.1 eV were 0.3 eV from measured ones on average, and anion vacancies' 0.5 eV."}, "notes": ["Charges from +2 to 0 were calculated, in a supercell of 54 atoms whose images lie 12.8 Å apart. There, at one mean-value k-point, away from Γ, VASP relaxed four defect structures with PBEsol, and then, with r²SCAN+rVV10, the best at each charge that the defect held. A relaxation stops, often at its first step in the second functional, once it is predicted to gain under 4 meV more in the first or 8 meV in the second, and that gain is counted. One that runs out of steps may have up to 50 meV left. The size correction (after Kumagai and Oba) uses a static permittivity of 10.2.", "Only the nearest neighbours are listed, so longer bonds may be left out.", "The remaining notes are on the crystal's structure and ground state.", "The gap in r²SCAN+rVV10 is typically 20 to 30% too narrow, by our tests."], "caution": "Some of these results are doubtful; see the notes after them.", "structure": {"cell": {"a": 6.016}, "sites": [["Sr", "4a", 0, 0, 0], ["S", "4b", 0.5, 0.5, 0.5]], "relaxed_in": "r²SCAN+rVV10", "starting_structure": "a measured one from the Crystallography Open Database"}, "values": {"host_band_gap_eV": 3.45, "stable_charges": [2, 1, 0], "further_charges_may_be_stable": true, "transition_levels": [{"charges": "+2/+1", "above_valence_band_eV": null, "below_conduction_band_eV": null}, {"charges": "+1/0", "above_valence_band_eV": null, "below_conduction_band_eV": null}]}, "ground_state": {"method": "r²SCAN+rVV10", "program": "our DFT code", "energy_above_hull_meV_per_atom": 0, "magnetic_order": "none"}, "notes_on_the_results": {"notes": ["VASP then ran HSE06 on three of the defect's structures and on the perfect cell, with the atoms held. Those are the states that were stable in r²SCAN or might become so, and the hybrid hasn't tested any other charge. The valence-band top is the perfect cell's highest level, moved by r²SCAN's step from its k-point to the true top, and the gap of 3.4 eV is HSE06's by our DFT code.", "A carrier is widely spread in the hybrid. In so small a cell its exchange with itself and the size correction then make its level too deep, so that isn't settled.", "As the Fermi level rises through the gap, the defect's charge goes from +2 to +1, then 0. (+2/+1) isn't settled, and came out 3.10 eV above the valence-band top and 0.35 eV below the conduction-band bottom. (+1/0) isn't settled, and came out 3.37 eV above the valence-band top and 0.07 eV below the conduction-band bottom. No negative state was found to be stable in the gap.", "Counting from the valence-band top, the study from r²SCAN+rVV10's energies, in the same gap, has (+2/+1) at 3.18 eV; (+1/0) not settled.", "At a charge of +2, it has 4 S at 2.68 Å and 4 Sr at 3.06 Å. At a charge of +1, with one unpaired electron, it has 4 S at 2.70 Å and 4 Sr at 3.02 Å. At a charge of 0, it has 4 S at 2.69 Å and 4 Sr at 3.03 Å.", "At a charge of +1 and 0 a carrier has a wide orbital, which in so small a cell gains up to 0.09 eV too much by exchange with itself, so it may be bound that much less.", "No run was made at a negative charge, since the search stops where PBEsol shows no level of the defect's own for more electrons, so such a state isn't ruled out.", "HSE06 often makes so wide a gap too narrow, by a few tenths of an eV or, in the widest, by over 2 eV, so levels may lie further from one edge or both than is given, and one just inside the true gap may be missed."]}, "run_times": {"this_property": ["Our DFT code, r²SCAN single point, 2 runs (2 atoms): 4 s (9×9×9 k-mesh) and 6 s (6×6×6 k-mesh) on 4 vCPUs (AMD EPYC).", "Our DFT code, r²SCAN single point with band energies, 3 runs (2 atoms): from 4 s (6×6×6 k-mesh, bands at 46 k-points) to 4 s (7×7×7 k-mesh, bands at 4 k-points) on 4 vCPUs (AMD EPYC), summing to 12 s.", "Our DFT code, HSE06 single point (2 atoms, 6×6×6 k-mesh): 4 s on 16 vCPUs (AMD EPYC).", "Our DFT code, r²SCAN DFPT Γ-point phonons, permittivity and Born charges with their ground state (2 atoms, 6×6×6 k-mesh, further k-points of its own for the field's response): 7 s on 4 vCPUs (AMD EPYC).", "pydefect, finite-size charge corrections, 7 runs: 2 to 3 s each on 4 vCPUs, summing to 19 s.", "Its runs, timed or not, include those on the perfect crystal, and the semilocal search for the defect's structures."]}}